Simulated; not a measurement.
{"formula": "RbZnF3", "space_group": "P6_3/mmc", "property": "electric field gradients and quadrupole couplings", "method": {"name": "r²SCAN", "program": "dft", "known_error": "In our tests on 74 crystals, 83 quadrupole couplings of various elements lay typically 10% from the measured ones, and within 25% four times in five, though small ones can be far off."}, "notes": ["The gradients are for atoms at rest. Vzz is the tensor's principal value of largest size. A coupling is the size of eQVzz/h, for the isotope's tabulated quadrupole moment Q (Stone, IAEA, INDC(NDS)-0833, 2021). A site's number counts its element's sites in the structure's order.", "The remaining notes are on the crystal's structure and ground state.", "The gap of a halide in r²SCAN is typically 25 to 35% too narrow, by our tests."], "structure": {"cell": {"a": 5.889, "c": 14.405}, "sites": [["Rb", "2b", 0, 0, 0.25], ["Rb", "4f", "1/3", "2/3", 0.0957], ["Zn", "2a", 0, 0, 0], ["Zn", "4f", "1/3", "2/3", 0.6536], ["F", "6h", 0.5167, 0.0334, 0.25], ["F", "12k", 0.1656, 0.3312, 0.5799]], "relaxed_in": "r²SCAN", "starting_structure": "a measured one from the Crystallography Open Database"}, "values": {"sites": {"Rb1": {"Vzz_1e21_V_per_m2": 1.22, "asymmetry": 0.0, "isotope": "87Rb", "quadrupole_coupling_size_MHz": 3.95, "highest_NQR_line_MHz": 1.98}, "Rb2": {"Vzz_1e21_V_per_m2": 0.083, "asymmetry": 0.0, "isotope": "87Rb", "quadrupole_coupling_size_MHz": 0.267, "highest_NQR_line_MHz": 0.134}, "Zn1": {"Vzz_1e21_V_per_m2": 0.74, "asymmetry": 0.0, "Vzz_axis": "along c", "isotope": "67Zn", "quadrupole_coupling_size_MHz": 2.17, "highest_NQR_line_MHz": 0.651}, "Zn2": {"Vzz_1e21_V_per_m2": -0.62, "asymmetry": 0.0, "Vzz_axis": "along c", "isotope": "67Zn", "quadrupole_coupling_size_MHz": 1.82, "highest_NQR_line_MHz": 0.547}, "F1": {"Vzz_1e21_V_per_m2": -5.0, "asymmetry": 0.29}, "F2": {"Vzz_1e21_V_per_m2": 10.1, "asymmetry": 0.0}}}, "ground_state": {"method": "r²SCAN", "program": "dft", "energy_above_hull_meV_per_atom": 0, "magnetic_order": "none"}, "run_times": {"this_property": ["r²SCAN single point with electric field gradients (30 atoms, 147 k-points): 11 s on 16 vCPUs (AMD EPYC)."]}}